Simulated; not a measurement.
{"formula": "Pd7Bi3", "space_group": "C2/m", "property": "Bader charges", "method": {"name": "r²SCAN, with Bader's analysis of the density", "program": "our DFT code", "known_error": "In our tests on over 100 crystals, our DFT code's and VASP's mean charges of an element differed by 0.01 e in the median, and by about 0.3 e at most, in perchlorates, where our DFT code's match a calculation with all the electrons."}, "notes": ["Sites are numbered by element in the order of the structure's list, and are given only where an element's atoms differ by 0.05 e or more.", "A Bader charge is not an oxidation state: in a salt it's usually smaller, and in an alloy it also counts how the atoms share the space.", "Our own script averages the atoms' charges, and gives any maximum of the density on a bond between two like atoms of a non-metal or metalloid to those atoms.", "Electrons between the atoms, as in an electride, count as an atom's unless the density has a maximum there.", "The values leave out spin–orbit coupling."], "caution": "The crystal's structure or ground state is in some doubt; see the notes after the results.", "values": {"mean_charges_e": {"Pd": -0.24, "Bi": 0.57}, "charges_of_unlike_sites_e": {"Pd1": -0.23, "Pd2": -0.28, "Pd3": -0.24, "Pd4": -0.22, "Bi1": 0.61, "Bi2": 0.55}, "mean_basin_volumes_Å3": {"Pd": 17.3, "Bi": 19.9}}, "structure": {"cell": {"a": 15.257, "b": 4.211, "c": 5.87, "beta": 106.26}, "sites": [["Pd", "2a", 0, 0, 0], ["Pd", "4i", 0.1977, 0, 0.6252], ["Pd", "4i", 0.3983, 0, 0.1755], ["Pd", "4i", 0.4051, 0, 0.6835], ["Bi", "2c", 0, 0, 0.5], ["Bi", "4i", 0.1923, 0, 0.1467]], "relaxed_in": "r²SCAN", "starting_structure": "a calculated one from the Alexandria database"}, "ground_state": {"method": "r²SCAN", "program": "our DFT code", "energy_above_hull_meV_per_atom": 58, "magnetic_order": "none"}, "notes_on_the_results": {"notes": ["The remaining notes are on the crystal's structure and ground state.", "Learned potentials relaxed some other structures of this formula and put them higher, and DFT didn't calculate them, so one may still be lower."]}, "run_times": {"this_property": ["Our DFT code, r²SCAN single point with Bader charges (10 atoms, 540 k-points): 17 s on 16 vCPUs (AMD EPYC)."]}}